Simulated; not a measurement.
{"formula": "KPuO4", "space_group": "C2/c", "property": "relaxed structure and formation energy", "method": {"name": "r²SCAN", "program": "dft", "known_error": "On compounds of Pa to Cm in our tests, with or without rVV10, it missed over 50 measured formation enthalpies by 0.07 to 0.08 eV per atom and 147 volumes by 2.2% on average."}, "notes": ["A learned potential took the relaxation's first steps, and DFT finished it. No distortion of lower symmetry was looked for, except any that an order of spins or orbitals brings, so the crystal may be unstable against one.", "The values with spin–orbit coupling rest on a further run, with no atom moved and the spins started along c. All the others leave it out. With Pa to Cm we haven't tested the coupling's effect on the formation energy against measurement, and it can differ much between functionals and between programs.", "The hull is built from a list of measured and predicted phases of these elements, in the same method. Most of those were relaxed by a learned potential and then loosely by DFT, which in a few left the potential's cell as it was.", "In our tests the cohesive energies of Th to Cm missed by up to 1 eV per atom.", "The density takes Pu's mass number as 244.", "A label such as O1 counts that element's sites, in the structure's order.", "The formation energy is relative to bcc K, distorted δ-Pu (not its usual form, antiferromagnetic in r²SCAN, unlike the real metal) and O₂ molecules.", "Our list of phases has no other structure of this formula, so none was compared.", "A partly filled 5f shell has several states in r²SCAN, and a calculation can end in one that is up to 0.1 eV per atom above the lowest, with another gap and another ranking of the magnetic orders.", "The moments on plutonium are the spins alone, without the orbital moment, which opposes the spin and is usually as large or larger. The real moments on plutonium, and their order, may be quite different, or they may vanish.", "Plutonium has no stable isotope, so this crystal is radioactive.", "With spin–orbit coupling a gap in r²SCAN is usually too narrow, so it needn't be nearer the real one than the gap without.", "r²SCAN can choose the wrong magnetic order, or give one to a crystal that really has none."], "values": {"formation_energy_eV_per_atom": -2.392, "energy_above_hull_meV_per_atom": 30, "cohesive_energy_eV_per_atom": 4.97, "band_gap_eV": 1.83, "gap_is_direct": false, "least_direct_gap_eV": 1.89, "density_g_per_cm3": 6.0, "volume_Å3_per_atom": 16.01, "magnetic_order": "antiferromagnetic", "kind_of_order_is_decided_in_this_method": true, "net_moment_μB_per_formula_unit": 0.0, "formation_energy_with_spin_orbit_eV_per_atom": -2.47, "band_gap_with_spin_orbit_eV": 1.22, "dimensions_of_bonding": 3, "is_polar": false, "nearest_neighbours_Å": {"Pu–O": 1.8, "K–O": 2.68}, "neighbours": {"K": "10 O (8 at 2.68 to 3.09 and 2 at 3.52 Å) [4 more O at 3.99 to 4.03 Å]", "Pu": "6 O (2 at 1.80, 2 at 1.95 and 2 at 2.33 Å) [PuO₆ octahedron, uneven bonds]", "O1": "1 Pu at 1.80 Å and 3 K (1 at 2.68, 1 at 2.83 and 1 at 3.52 Å)", "O2": "2 Pu at 1.95 and 2.33 Å (140° apart) and 2 K at 2.86 and 3.09 Å"}, "shortest_distances_of_other_pairs_Å": {"K–K": 3.72, "K–Pu": 3.8}, "lowest_mixture_of_other_formulas": [{"formula": "K2Pu2O7", "space_group": "P-1", "share_of_atoms": 0.917, "formation_energy_eV_per_atom": -2.639, "structure_is_by_analogy": true}, {"formula": "O2", "space_group": "C2/m", "share_of_atoms": 0.083, "formation_energy_eV_per_atom": -0.028, "structure_is_from": "the Materials Project"}], "energy_above_that_mixture_meV_per_atom": 30}, "structure": {"cell": {"a": 12.403, "b": 5.4, "c": 5.97, "beta": 106.13}, "sites": [["K", "4e", 0, 0.2051, 0.25], ["Pu", "4c", 0.25, 0.25, 0], ["O", "8f", 0.112, 0.3844, 0.9301], ["O", "8f", 0.1934, -0.0143, 0.1601]], "relaxed_in": "r²SCAN", "before_relaxation": {"source": "a calculated one from the Alexandria database", "space_group": "C2/c", "cell": {"a": 12.746, "b": 5.58, "c": 6.035, "beta": 104.54}, "sites": [["K", "4e", 0, 0.2261, 0.25], ["Pu", "4c", 0.25, 0.25, 0], ["O", "8f", 0.1118, 0.3723, 0.924], ["O", "8f", 0.1999, 0.0109, 0.1931]]}}, "notes_on_the_results": {"notes": ["Through its 6 O, Pu shares corners with 4 Pu (Pu–O–Pu 140°). That count leaves out K.", "The band gap is indirect, from a point near k = (0.2, 0.33, 0.3) to the zone-boundary point k = (0.5, 0.5, −0.5). The least direct gap lies at a point near k = (0.11, 0.47, 0.47). r²SCAN puts the filled 5f levels of plutonium too high and the empty ones too low, so the real gap may be much wider than r²SCAN's, as it was by 1.5 to 2 eV in our tests of three dioxides. Here k is in the reciprocal axes of the conventional cell."]}, "run_times": {"relaxation_and_ground_state": ["The learned potential PET-OMat, first guess at the structure, which DFT may not use (12 atoms): 11 s on 4 vCPUs (AMD EPYC).", "r²SCAN single point, 12 runs: from 18 s (12 atoms, 36 k-points, light settings) to 48 s (24 atoms, 24 k-points, spin-polarised, light settings) on 4 vCPUs, summing to 5.9 min.", "r²SCAN single point, 14 runs (spin-polarised): from 13 s (12 atoms, 36 k-points, light settings) to 84 s (12 atoms, 243 k-points) on 16 vCPUs (Intel Xeon), summing to 8.0 min.", "r²SCAN relaxation (12 atoms, 48 k-points, spin-polarised, 10 steps): 2.1 min on 16 vCPUs (Intel Xeon).", "r²SCAN single point with band energies, 3 runs (12 atoms, 243 k-points, spin-polarised): from 75 s (bands at 15 k-points) to 96 s (bands at 188 k-points) on 16 vCPUs (Intel Xeon), summing to 4.1 min.", "r²SCAN single point with band energies (12 atoms, 36 k-points, bands at 23 k-points, spin-polarised): 52 s on 4 vCPUs (Intel Xeon).", "r²SCAN+SOC single point with band energies, 2 runs (12 atoms, 36 k-points): 28 s (bands at 23 k-points) and 5.4 min (with a search for the band edges over many further k-points) on 16 vCPUs.", "Together these used 5.8 vCPU-hours."]}}